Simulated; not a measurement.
{"formula": "NiSc2SnO6", "space_group": "R3", "property": "spontaneous polarisation and its reversal", "method": {"name": "r²SCAN+U (U = 2.4 eV on Ni), by the Berry phase along a path from a relaxed non-polar structure, at 0 K", "program": "The DFT code, with our own scripts for that structure, the path, the branch and the barrier", "known_error": "In our tests on 22 ferroelectric phases, the polarisation at 0 K was typically 28% from the one measured at finite temperature and usually too high, by half or more in all five with barriers under 5 meV per atom. At worst it was 6.6 times the measured one in SrBi₂Ta₂O₉ and 3.5 times in Sn₂P₂S₆, or 1.9 and 2.3 times other published values, which we took up only after seeing those misses. No measurement tests the barrier or the field."}, "notes": ["The polarisation is the change from the reference, a non-polar structure halfway to the reversed crystal, on the one branch that the Berry phase follows over 10 points of a path from there to the crystal, which are interpolated and not relaxed. It is the charge that this route carries, and one that moves other atoms, or turns whole molecules, can give another size or the opposite sign.", "The reference was relaxed with its symmetry held, and is given with its own axes, origin and order of sites.", "The shifts of the crystal's sites run from the reference to the crystal, and are measured from the mean of the O atoms.", "The ideal field comes from the path's steepest slope of the energy against the polarisation, with the whole crystal turning over at once. Real crystals switch at far lower fields, by moving the walls between domains, if they don't break down first.", "Of six far references that were found, DFT was given only the two that a learned potential, PET-OMat, chose after relaxing each itself. No value here is the potential's.", "References were sought only in the cell of the crystal's magnetic order. An antipolar order that needs a larger cell wasn't tried, and could lie far lower, even below the crystal.", "Where a cation has a lone pair, as Pb, Bi and Sn can, r²SCAN can greatly overstate the polar distortion, as it did in PbTiO₃ and Sn₂P₂S₆.", "The values leave out spin–orbit coupling.", "The remaining notes are on the crystal's structure and ground state.", "In our tests on oxides of divalent Mn or Ni, the gap in r²SCAN with a U was mostly too narrow, by up to 1.8 eV.", "r²SCAN+U can choose the wrong magnetic order, or give one to a crystal that really has none."], "caution": "Some of these results are doubtful; see the notes after them.", "values": {"spontaneous_polarisation_μC_per_cm2": 90.1, "switching_barrier_upper_bound_meV_per_atom": 170, "polar_well_depth_upper_bound_meV_per_atom": 50.2, "ideal_switching_field_upper_bound_MV_per_cm": 94.4, "its_components_along_the_axes_μC_per_cm2": {"c": -90.1}, "quanta_between_branches_μC_per_cm2": {"c": 199}, "shifts_along_the_polarisation_Å": {"Ni": 0.25, "Sc1": 1.49, "Sc2": 0.19, "Sn": 0.26, "O1": 0.13, "O2": -0.13}, "reference_band_gap_eV": 4.06, "reference_energy_above_the_crystal_meV_per_atom": 50.2, "reference_structure": {"space_group": "R-3", "cell": {"a": 5.308, "c": 14.582}, "sites": [["Ni", "3a", 0, 0, 0], ["Sc", "6c", 0, 0, 0.2971], ["Sn", "3b", 0, 0, 0.5], ["O", "18f", 0.019, 0.3056, 0.592]]}}, "structure": {"cell": {"a": 5.283, "c": 14.205}, "sites": [["Ni", "3a", 0, 0, 0], ["Sc", "3a", 0, 0, 0.2093], ["Sc", "3a", 0, 0, 0.7071], ["Sn", "3a", 0, 0, 0.4995], ["O", "9b", 0.0036, 0.7041, 0.6002], ["O", "9b", 0.0086, 0.3076, 0.1015]], "relaxed_in": "r²SCAN+U (U = 2.4 eV on Ni)", "starting_structure": "a calculated one from the Alexandria database"}, "ground_state": {"method": "r²SCAN+U", "program": "dft", "energy_above_hull_meV_per_atom": 59, "magnetic_order": "antiferromagnetic"}, "notes_on_the_results": {"notes": ["The path has a hump, 45% of the way from the crystal to the reference. It may be far smaller or absent on a better path, and another route could be easier. Without the hump, the barrier would be the reference's own height.", "The path has a gap at every point that was calculated.", "Another reference, in space group R32, lies 256 meV per atom above the crystal. Its unrelaxed path's barrier is 256 meV per atom. By that route the polarisation would be 109 μC/cm² along +c, since other atoms end in other places, and so more or less charge is carried across the crystal.", "The search went on to far references, which take a large shear, or a shift of over 1.2 Å for some atom or 0.56 Å as a root mean square. Their paths' values are printed only for comparison, since a real crystal may well not switch by so long a route.", "A far one, in space group P-1, lies 243 meV per atom above the crystal. Its unrelaxed path's barrier is 493 meV per atom, and it carries 109 μC/cm².", "A far one, in space group P-1, lies 222 meV per atom above the crystal. Its unrelaxed path's barrier is 778 meV per atom, and it carries 23.8 μC/cm²."]}, "run_times": {"this_property": ["r²SCAN+U relaxation, 6 runs (20 atoms, spin-polarised): from 14 s (49 k-points, 8 steps) to 81 s (60 k-points, 16 steps) on 16 vCPUs (AMD EPYC), summing to 3.2 min.", "r²SCAN+U single point, 4 runs (20 atoms, spin-polarised): from 18 s (196 k-points) to 48 s (168 k-points) on 16 vCPUs (AMD EPYC), summing to 1.9 min.", "r²SCAN+U single point with band energies, 8 runs (20 atoms, spin-polarised): from 16 s (196 k-points, bands at 17 k-points) to 91 s (168 k-points, bands at 135 k-points) on 16 vCPUs (AMD EPYC), summing to 4.9 min.", "r²SCAN+U single point with Berry-phase polarisation, 45 runs (20 atoms, 5×5×5 k-mesh, spin-polarised): 11 to 81 s each on 16 vCPUs (AMD EPYC), summing to 23 min.", "r²SCAN+U single point with Berry-phase polarisation (20 atoms, 5×5×5 k-mesh, spin-polarised): 47 s on 4 vCPUs (AMD EPYC).", "The learned potential PET-OMat, screening of polarisation-switching paths (20 atoms, 6 paths): 41 s on 4 vCPUs (AMD EPYC).", "Together these used 9.0 vCPU-hours."]}}